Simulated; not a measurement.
{"formula": "EuO2", "space_group": "C2/m", "property": "effective masses", "method": {"name": "r²SCAN without spin–orbit coupling or phonons, as the bare bands' conductivity masses, averaged over each edge's carriers at 300 K", "program": "The DFT code and BoltzTraP2 26.3.1"}, "notes": ["A carrier's mass is the harmonic mean over directions.", "The distance to the next band is the least at one k-point, among the states within 0.1 eV of the edge.", "Spin–orbit coupling on its heavy atoms can change the masses markedly.", "The moments are held in their order, which a real crystal may have lost at 300 K. Another order, even of nearly the same energy, can halve or double a heavy mass.", "Values are capped at 50 mₑ. A heavier mass is only rough, and the interpolation's noise can make it far too light.", "The remaining notes are on the crystal's structure and ground state.", "r²SCAN puts Eu's filled 4f levels too high, which narrows the gap of a compound of divalent Eu or closes it, and its volume can be 5% too small. It also binds trivalent Eu too weakly, by about 0.6 eV for each Eu atom beyond its usual error, in our test against measurement.", "Beside the open 4f shell of trivalent Ce, Eu or Yb, the gap in r²SCAN usually opens at the 4f levels, and was 4 to 8 times too narrow in our tests on five oxides.", "r²SCAN can choose the wrong magnetic order, or give one to a crystal that really has none."], "caution": "Some of these results are doubtful; see the notes after them.", "structure": {"cell": {"a": 6.521, "b": 3.978, "c": 6.408, "beta": 98.37}, "sites": [["Eu", "4i", 0.2032, 0, 0.2292], ["O", "4i", 0.1512, 0, 0.86], ["O", "4i", 0.4237, 0, 0.5737]], "relaxed_in": "r²SCAN", "starting_structure": "a guess, made by putting other elements into another crystal's structure, and relaxing or resizing it with learned potentials"}, "values": {"electron_mass_mₑ": 14, "electron_masses_by_direction_mₑ": {"along b": 6.5, "along a": 20, "normal to the ab plane": "over 50"}, "electron_density_of_states_mass_mₑ": 11, "effective_density_of_conduction_states_at_300_K_per_cm3": 8.6e+20, "distance_to_the_next_conduction_band_of_its_spin_eV": 0.0, "hole_mass_mₑ": 11, "hole_masses_by_direction_mₑ": {"along b": 6.0, "along a": 10, "normal to the ab plane": "over 50"}, "hole_density_of_states_mass_mₑ": 8.3, "effective_density_of_valence_states_at_300_K_per_cm3": 6e+20, "distance_to_the_next_valence_band_of_its_spin_eV": 0.01}, "ground_state": {"method": "r²SCAN", "program": "dft", "energy_above_hull_meV_per_atom": 0, "magnetic_order": "antiferromagnetic", "kind_of_order_is_decided_in_this_method": false}, "notes_on_the_results": {"notes": ["Electrons: 6.49 mₑ along b, 19.8 along a and 240 normal to the ab plane, with a harmonic mean of 14.4. Their density-of-states mass, with all bands and valleys, is 10.6 mₑ. At the edge's own wavevector, the next band of its spin lies 0.04 eV higher. Among the states within 0.1 eV of the edge, that vertical distance falls to zero.", "Holes: 5.95 mₑ along b, 10.2 along a and 360 normal to the ab plane, with a harmonic mean of 11.2. Their density-of-states mass, with all bands and valleys, is 8.27 mₑ. At the edge's own wavevector, the next band of its spin lies 0.20 eV lower. Among the states within 0.1 eV of the edge, that vertical distance falls to about 0.01 eV.", "The gap of these bands, 0.54 eV, is well under HSE06's, 3.33, so their edges may be other states than the real ones, or have other shapes.", "The magnetic cell is twice as large as the crystal's primitive cell. That folds the bands, so the next band can be the same one, brought from another wavevector.", "The remaining notes are on the crystal's structure and ground state.", "Its Eu has a moment of about 6 μB, which marks it as trivalent, or nearly so. The real trivalent ion has no moment in its ground state, since its orbital moment, which is left out here, cancels its spin. r²SCAN also puts its one empty majority-spin 4f level at or just above the Fermi level, which closes any real gap or makes it far too narrow.", "The magnetic order is undecided, since the lowest states are too close to rank with confidence.", "The gap depends on the order: in r²SCAN and on the same k-points, another state, with a net moment of 6.0 μB per formula unit, has a gap that is 0.21 eV narrower."], "on_the_method": {"known_error": "We have no test on magnets or on bands as narrow as its electrons' and holes', whose masses depend strongly on the functional, and whose real carriers often hop as small polarons."}}, "run_times": {"this_property": ["r²SCAN single point with band energies, 4 runs (12 atoms, 240 k-points, spin-polarised): from 17 s (bands at 102 k-points) to 50 s (bands at 320 k-points) on 16 vCPUs (Intel Xeon), summing to 2.3 min.", "BoltzTraP2, band interpolation and Boltzmann transport (12 atoms, 14 bands, 290 irreducible k-points): 7 s on 4 vCPUs (Intel Xeon).", "Together these used 38 vCPU-minutes."]}}